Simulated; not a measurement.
{"formula": "Sm2Be2GeO7", "space_group": "P-42_1m", "property": "large polarons", "method": {"name": "r²SCAN, by Fröhlich's model and Feynman's solution of it, from the band masses, the Born charges and the vibrations at Γ", "program": "our DFT code", "known_error": "In our tests on six simple semiconductors and halides, the electrons' coupling lay within 20% of the value that follows from measurements in five (listed by Devreese, arXiv:cond-mat/0004497) and was half of it in CuCl (whose measured phonon we took from memory), and holes, edges of d or f bands and compounds of Pb, Bi or Po weren't tested; none of those tests used our PAW files with 4f in the core."}, "notes": ["With 4f held in the core, the band edges are those of the other electrons, and the real crystal may have a 4f level between them.", "Masses are in electron masses, at the polar phonons' energy from each band edge, and α is the Fröhlich coupling. The model leaves out short-range forces, which can trap a carrier whatever its α.", "Here k is in the reciprocal vectors of the cell that is given.", "The remaining notes are on the crystal's structure and ground state.", "Sm is calculated as trivalent, with its 4f electrons held in the core, so their moment and levels are left out. Its PAW file is pslibrary's, regenerated with an added f projector that was set by agreement with VASP.", "Sm's empty 4f level may really lie below the conduction band, and narrow the gap.", "The gap in r²SCAN is usually too narrow, unless a real 4f level lies inside it."], "structure": {"cell": {"a": 7.504, "c": 4.849}, "sites": [["Sm", "4e", 0.1589, 0.6589, 0.4955], ["Be", "4e", 0.3659, 0.8659, 0.0434], ["Ge", "2a", 0, 0, 0], ["O", "2c", 0, 0.5, 0.8239], ["O", "4e", 0.358, 0.858, 0.7183], ["O", "8f", 0.0789, 0.1724, 0.7911]], "relaxed_in": "r²SCAN", "starting_structure": "a measured one from the Crystallography Open Database"}, "values": {"electron_frohlich_coupling": 2.0, "electron_polaron_binding_meV": 139, "electron_polaron_mass_m_e": 0.76, "hole_frohlich_coupling": null, "hole_polaron_binding_meV": null, "hole_polaron_mass_m_e": null, "mean_longitudinal_polar_phonon_meV": 68}, "ground_state": {"method": "r²SCAN", "program": "our DFT code", "energy_above_hull_meV_per_atom": 0, "magnetic_order_without_4f_moments": "none"}, "notes_on_the_results": {"notes": ["ε∞ is 3.60 and ε₀ is 11.3, and 1/ε∞ − 1/ε₀, as a mean over directions, is 0.189. The longitudinal polar modes that screen most lie between 35 and 123 meV. One mean stands for them only roughly.", "Electrons, at Γ: the conductivity mass is 0.52, and α uses ⟨√m⟩² = 0.52. Summed over the polar modes, α is 2.00, and with a mean phonon of 68 meV the length √(ħ/2mω) is 10.4 Å. The polaron is bound by 139 meV, and its mass is 0.76.", "Holes, at a point near k = (0.29, 0.26, 0.5): their bands are flat in some direction, so they have no mass, and the model doesn't apply."]}, "run_times": {"this_property": ["Our DFT code, r²SCAN DFPT Γ-point phonons, permittivity and Born charges with their ground state (24 atoms, 45 k-points, 96-point k-mesh for the field's response in a reduced basis): 6.8 min on 16 vCPUs (AMD EPYC).", "Our DFT code, r²SCAN single point with band energies, 2 runs (24 atoms, 45 k-points): 14 s (bands at 49 k-points) and 34 s (bands at 197 k-points) on 16 vCPUs (AMD EPYC).", "Our DFT code, r²SCAN single point with band energies, 3 runs (24 atoms, 45 k-points): from 13 s (bands at 1 k-point) to 18 s (bands at 10 k-points) on 4 vCPUs (AMD EPYC), summing to 44 s.", "Together these used 2.1 vCPU-hours."]}}